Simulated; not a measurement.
{"formula": "Ca3Mg2Ag6", "space_group": "Im-3m", "property": "relaxed structure and formation energy", "method": {"name": "r²SCAN", "program": "dft", "known_error": "On alloys and other crystals with few anions or none in our tests, it missed measured formation enthalpies by 0.05 eV per atom and volumes by 1.5% on average. Its competing phases and elements may have used any of our builds. Put on one zero, their energies agreed within 0.13 meV per atom in nine of ten, but about one magnetic run in fifty ended in another state."}, "notes": ["A learned potential took the relaxation's first steps, and DFT finished it. No distortion of lower symmetry was looked for, except any that an order of spins or orbitals brings, so the crystal may be unstable against one.", "The hull is built from a list of measured and predicted phases of these elements, in the same method. Most of those were relaxed by a learned potential and then loosely by DFT, which in a few left the potential's cell as it was.", "In our tests the cohesive energies of 22 transition metals missed by 0.4 eV per atom on average, and a compound carries its elements' errors in proportion.", "The states at the Fermi level are averaged over about 0.1 eV.", "The formation energy is relative to fcc Ca, hcp Mg and fcc Ag.", "Our list of phases has no other structure of this formula, so none was compared."], "values": {"formation_energy_eV_per_atom": -0.227, "energy_above_hull_meV_per_atom": 37, "cohesive_energy_eV_per_atom": 2.67, "band_gap_eV": 0.0, "states_at_fermi_level_per_eV_per_atom": 0.41, "unenhanced_sommerfeld_coefficient_mJ_per_K2_per_mol_of_atoms": 0.97, "density_g_per_cm3": 5.36, "volume_Å3_per_atom": 22.97, "magnetic_order": "none", "dimensions_of_bonding": 3, "is_polar": false, "nearest_neighbours_Å": {"Mg–Ag": 2.77, "Ca–Ag": 3.19}, "neighbours": {"Ca": "8 Ag (4 at 3.19 and 4 at 3.36 Å), 4 Mg at 3.57 Å and 4 Ca at 4.09 Å", "Mg": "6 Ag at 2.77 Å and 6 Ca at 3.57 Å [icosahedron]", "Ag": "2 Mg at 2.77 Å, 6 Ag (4 at 2.90 and 2 at 3.37 Å) and 4 Ca (2 at 3.19 and 2 at 3.36 Å)"}, "lowest_mixture_of_other_formulas": [{"formula": "CaAg", "space_group": "Cmcm", "share_of_atoms": 0.364, "formation_energy_eV_per_atom": -0.306, "structure_is_from": "the Materials Project"}, {"formula": "MgAg", "space_group": "Pm-3m", "share_of_atoms": 0.364, "formation_energy_eV_per_atom": -0.211, "structure_is_from": "the Materials Project"}, {"formula": "CaAg2", "space_group": "Imma", "share_of_atoms": 0.273, "formation_energy_eV_per_atom": -0.28, "structure_is_from": "the Materials Project"}], "energy_above_that_mixture_meV_per_atom": 37}, "structure": {"cell": {"a": 10.035}, "sites": [["Ca", "12e", 0.2884, 0, 0], ["Mg", "8c", 0.25, 0.25, 0.25], ["Ag", "24h", 0, 0.3322, 0.3322]], "relaxed_in": "r²SCAN", "before_relaxation": {"source": "a calculated one from the Alexandria database", "space_group": "Im-3m", "cell": {"a": 10.115}, "sites": [["Ca", "12e", 0.288, 0, 0], ["Mg", "8c", 0.25, 0.25, 0.25], ["Ag", "24h", 0, 0.3319, 0.3319]]}}, "notes_on_the_results": {"notes": ["No lower state came from starting with parallel spins."]}, "run_times": {"relaxation_and_ground_state": ["The learned potential PET-MAD, first guess at the structure, which DFT may not use (22 atoms): 10 s on 4 vCPUs (AMD EPYC).", "r²SCAN single point, 5 runs (22 atoms): from 20 s (4×4×4 k-mesh, light settings) to 43 s (6×6×6 k-mesh) on 4 vCPUs (Intel Xeon), summing to 2.6 min.", "r²SCAN relaxation (22 atoms, 32 k-points, 4 steps): 30 s on 4 vCPUs (Intel Xeon).", "r²SCAN relaxation (22 atoms, 5×5×5 k-mesh, 2 steps): 16 s on 16 vCPUs (Intel Xeon).", "r²SCAN single point with band energies (22 atoms, 5×5×5 k-mesh, bands at 29 k-points): 19 s on 16 vCPUs (Intel Xeon).", "Together these used 23 vCPU-minutes."]}}